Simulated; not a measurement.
{"formula": "NbTe3", "space_group": "Cmcm", "property": "phonon-limited electrical resistivity", "method": {"name": "Harmonic phonons and their coupling to the electrons by linear response in PBEsol, with spin–orbit coupling, and then the Boltzmann equation, whose result our own script scales to the converged plasma energy", "program": "dft", "known_error": "In our tests on 16 heavy metals it gave 0.6 to 1.3 times the measured resistivities, and typically 0.85 times."}, "notes": ["The mesh of phonons stands for a supercell 13 Å wide. The electrons' smearing of 0.4 eV, with which the phonons were calculated, can hide a weak charge-density wave. For the sums over the Fermi surface, the phonons and their coupling were interpolated onto a much denser mesh.", "The resistivity that is given without an axis is the inverse of the conductivity's mean over directions, the mean free path is a mean too, and the plasma energy a root mean square.", "In our tests on 19 superconductors, which were without spin–orbit coupling, λ in PBEsol missed the value inferred from experiment by a factor of 1.4 on average.", "It's in PBEsol since we don't run r²SCAN's linear response with spin–orbit coupling."], "caution": "Some of these results are doubtful; see the notes after them.", "structure": {"cell": {"a": 3.638, "b": 13.539, "c": 8.71}, "sites": [["Nb", "4c", 0, 0.238, 0.25], ["Te", "4c", 0, 0.5807, 0.25], ["Te", "8f", 0, 0.1488, 0.5649]], "relaxed_in": "r²SCAN+rVV10", "starting_structure": "a calculated one from the Alexandria database"}, "values": {"resistivity_300K_microohm_cm": 57, "resistivity_by_axis_300K_microohm_cm": {"a": 27, "b": 180, "c": 95}, "resistivity_rise_300K_percent_per_K": 0.35, "resistivity_77K_microohm_cm": 10, "resistivity_of_8nm_wire_along_best_of_three_axes_300K_microohm_cm": 37, "current_weighted_mean_free_path_300K_nm": 4.9, "drude_lifetime_300K_fs": 10, "electronic_thermal_conductivity_by_wiedemann_franz_300K_W_per_m_K": 13, "plasma_energy_eV": 2.9, "plasma_energy_by_axis_eV": {"a": 4.1, "b": 1.6, "c": 2.4}, "root_mean_square_fermi_speed_1e6_m_per_s": 0.42, "states_of_both_spins_at_fermi_level_per_eV_per_atom": 0.47, "electron_phonon_coupling_lambda": 0.44, "transport_electron_phonon_coupling": 0.41, "phonon_energy_below_which_half_of_the_transport_coupling_lies_meV": 12, "phonon_energy_below_which_half_of_the_resistivity_at_77K_lies_meV": 11}, "ground_state": {"method": "r²SCAN+rVV10", "program": "dft", "energy_above_hull_meV_per_atom": 17, "magnetic_order": "none"}, "notes_on_the_results": {"notes": ["Those differ slightly, which adds to the error of any difference between the runs, and can by itself fail a check.", "The values aren't for the structure given, but for the one to which it relaxes again in PBEsol without dispersion forces or spin–orbit coupling, where its volume is 4.9% smaller and its atoms move by up to 0.10 Å.", "The density of states is averaged over much less than 0.1 eV, and a mean over that range differs from it.", "In μΩ cm, the resistivity is 1207 times the transport coupling, λ_tr, over the square of the plasma energy in eV, times 0.97 for how fully 300 K excites the phonons, and times 0.98 for the rest: the current favours the states that scatter least, and the bands change within kT of the Fermi level. The rise with temperature and the value at 77 K are by Ziman's formula, which at 77 K lay 10 to 80% above the full Boltzmann equation in our tests.", "The wire is a square one along a, the best of three directions at right angles, whose walls scatter every electron diffusely. Wires in other directions may differ: in our two tests on cubic metals, they gave up to 7% more in NiAl, and about twice as much in ReO₃.", "The mean free path isn't scaled to the converged plasma energy, and its convergence with the mesh for the Fermi surface wasn't checked. With an eighth of the points on the mesh for the Fermi surface, the resistivity comes out within 1%, and the wire's differs by under 1%. The full mesh's density of states is within 3% of the converged one. There were 2 runs, in which the phonons' mesh, the k-points and the Fermi surface's mesh stood for supercells of the following widths. At 11, 33 and 89 Å, the softest phonons depended much on their interpolation, and λ was 0.44. The run at 13, 40 and 106 Å gave this result. At q = (0, 1, 0), q = (0.5, 0.5, 0) and q = (0.5, 0.5, 0.5) in the reciprocal axes of the cell that is given, where a distortion would double the primitive cell, the phonons are merely interpolated, so an instability there could be missed."]}, "run_times": {"this_property": ["PBEsol single point (8 atoms, 40 k-points): 6 s on 4 vCPUs (Intel Xeon 6975P-C).", "PBEsol relaxation, 2 runs (8 atoms): 6 s (240 k-points, 8 steps) and 11 s (450 k-points, 6 steps) on 16 vCPUs (AMD EPYC).", "PBEsol+SOC DFPT electron–phonon coupling with its ground state, Boltzmann resistivity and Eliashberg equations (8 atoms, 270 k-points, 10-point q-mesh, 5,120-point fine k- and q-mesh): 5.5 h on 60 vCPUs (Intel Xeon).", "PBEsol+SOC DFPT electron–phonon coupling with its ground state, Boltzmann resistivity and Eliashberg equations (8 atoms, 270 k-points, 10-point q-mesh, 5,120-point fine k- and q-mesh): 3.6 h on 60 vCPUs (AMD EPYC).", "Together these used 548 vCPU-hours."]}}